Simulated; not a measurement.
{"formula": "Sc2VMoO6", "space_group": "R3", "property": "effective masses", "method": {"name": "r²SCAN+U without spin–orbit coupling or phonons, as the bare bands' conductivity masses, averaged over each edge's carriers at 300 K", "program": "Our DFT code and BoltzTraP2 26.3.1"}, "notes": ["A carrier's mass is the harmonic mean over directions.", "The distance to the next band is the least at one k-point, among the states within 0.1 eV of the edge.", "The moments are held in their order, which a real crystal may have lost at 300 K. Another order, even of nearly the same energy, can halve or double a heavy mass.", "Values are capped at 50 mₑ. A heavier mass is only rough, and the interpolation's noise can make it far too light.", "These masses can depend strongly on the U, and with the same U two codes differed by a quarter in one of our tests. Real carriers in such a crystal may hop as small polarons, which are left out.", "The remaining notes are on the crystal's structure and ground state.", "In r²SCAN+U, our DFT code puts Mo₂O₃, of which our lists have no measured sample, 0.2 eV per Mo below a mixture of Mo and MoO₂, with the metal at its fitted energy. VASP, whose U acts on other orbitals, puts it 0.1 eV above. So the energy of a reaction in which trivalent Mo changes its valence is unsure by a few tenths of an eV per Mo, which can bear on the energy above the hull.", "The gap in r²SCAN+U may be too narrow, but a U on Mo or W can also open a gap in a crystal that is really a metal.", "r²SCAN+U can choose the wrong magnetic order, or give one to a crystal that really has none."], "caution": "Some of these results are doubtful; see the notes after them.", "values": {"electron_mass_mₑ": "over 50", "electron_density_of_states_mass_mₑ": 40, "effective_density_of_conduction_states_at_300_K_per_cm3": 6.3e+21, "distance_to_the_next_conduction_band_of_its_spin_eV": 0.66, "hole_mass_mₑ": 34, "hole_masses_by_direction_mₑ": {"in the ab plane": 25, "along c": "over 50"}, "hole_density_of_states_mass_mₑ": 22, "effective_density_of_valence_states_at_300_K_per_cm3": 2.6e+21, "distance_to_the_next_valence_band_of_its_spin_eV": 0.0}, "structure": {"cell": {"a": 5.271, "c": 14.189}, "sites": [["Sc", "3a", 0, 0, 0], ["Sc", "3a", 0, 0, 0.499], ["V", "3a", 0, 0, 0.7058], ["Mo", "3a", 0, 0, 0.2056], ["O", "9b", -0.002, 0.7056, 0.6094], ["O", "9b", 0.033, 0.3512, 0.7732]], "relaxed_in": "r²SCAN+U (U = 1 eV on V and 2.7 eV on Mo)", "starting_structure": "a calculated one from the Alexandria database"}, "ground_state": {"method": "r²SCAN+U", "program": "our DFT code", "energy_above_hull_meV_per_atom": 32, "magnetic_order": "antiferromagnetic"}, "notes_on_the_results": {"notes": ["Electrons: 420 mₑ in all directions. Their density-of-states mass, with all bands and valleys, is 39.8 mₑ. At the edge's own wavevector, the next band of its spin lies 0.74 eV higher. Among the states within 0.1 eV of the edge, that vertical distance falls to about 0.66 eV.", "Holes: 24.7 mₑ in the ab plane and 130 along c, with a harmonic mean of 33.9. Their density-of-states mass, with all bands and valleys, is 22.1 mₑ. At the edge's own wavevector, the next band of its spin lies 0.02 eV lower. Among the states within 0.1 eV of the edge, that vertical distance falls to zero.", "The magnetic cell is twice as large as the crystal's primitive cell. That folds the bands, so the next band can be the same one, brought from another wavevector."], "on_the_method": {"known_error": "We have no test on magnets or on bands as narrow as its electrons' and holes', whose masses depend strongly on the functional and the U, and whose real carriers often hop as small polarons."}}, "run_times": {"this_property": ["Our DFT code, r²SCAN+U single point with band energies, 5 runs (20 atoms, 196 k-points, spin-polarised): from 16 s (bands at 2 k-points) to 85 s (bands at 320 k-points) on 16 vCPUs (AMD EPYC), summing to 4.1 min.", "BoltzTraP2, band interpolation and Boltzmann transport (20 atoms, 6 bands, 46 irreducible k-points): 4 s on 4 vCPUs (AMD EPYC).", "Together these used 65 vCPU-minutes."]}}